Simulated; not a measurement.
{"film": "amorphous InGaZnO₄", "defect": "one added H", "method": "Plane-wave PAW DFT in VASP 6.6.1, with the potentials In_d, Ga_d_GW, Zn, O and H, at 450 eV, in a periodic amorphous cell of about 72 metal atoms, made self-consistent at the one k-point (¼, ¼, ¼). Each run begins with a rough one in PBEsol, which in a charged cell gives a BRMIX warning, as it starts from neutral atoms. Every run is a single point at a structure that r²SCAN relaxed in our DFT code, in a cell that a learned potential had quenched. A defect's structure is a minimum from a search about one site. It needn't be the lowest there, nor its charge the stable one. The cell has one defect for about 100 O, and a uniform background cancels any charge. Its O are matched to the perfect film's by the least movement, which also names any vacant site, and a distance from the defect is from the nearest of that site and its H. r²SCAN and LAK are meta-GGAs, and HSE06 is a screened hybrid. A shift is a core electron's binding energy, as XPS sees it, less its element's mean in the perfect cell. An initial-state shift has no hole, and is that of the depth of r²SCAN's 1s level, for the metals too. A shift with the hole comes from the cost in total energy of taking an electron from one atom's O 1s, In 3d, Ga 2p or Zn 2p shell and out of the cell, while the valence electrons relax, without spin, and the atoms and the other core electrons are held. That cost less the 1s level's depth is set against its mean over eight O, or two atoms of that metal, drawn at random from the perfect cell, and the difference is added to the initial-state shift. A defect's cell is aligned with the perfect one on the levels of the half of the atoms that lie furthest from the defect. The atoms described are any hydroxyl's O, the nearest metal to any H on metal and, where electrons are trapped, the nearby metal or pair of metals whose spheres gain most s electrons in r²SCAN. Beside an H, those must also match the metals that hold the electrons in our DFT code. If that leaves no O or no metal, the most changed one is added, which is that within 4 Å whose 1s level the defect moves most, up or down. In, Ga and Zn count as bonded to O within 2.65, 2.35 and 2.5 Å, and to H within 2.45, 2.2 and 2.25, and H to O within 1.3.", "film's_making": "The film is modelled by 8 cubic, periodic and stoichiometric cells of 168 atoms, with no surface and no hydrogen of their own. A learned potential cooled each from a melt, at 10 K/ps from 1,900 to 700 K, at no pressure. r²SCAN relaxed the cells to zero pressure, though a cube keeps a shear stress of about 1 GPa, and aged them: it put a vacancy (neutral, and +2) or a proton at each O, or a hydride beside each metal atom, relaxed, undid that and relaxed again, and kept any form that was over 0.04 eV lower with no O–O or metal–metal bond. A wider search can still find lower ones. A sputtered or ALD film isn't made so, and its structure may differ.", "known_errors": "An initial-state shift can have the wrong sign beside a defect: in our first 450 or so defects, r²SCAN's hole added 0.4 to 1.0 eV at a hydroxyl, and took 0.3 to 1.0 eV from a metal with trapped electrons, 0.2 ± 0.1 from a hydride's metal and 0.1 ± 0.2 from an O beside a vacancy. Beside a charged defect that was alone, with no free carriers, the shifts would be roughly 0.2 eV higher for each positive charge and lower for each negative one, which can be 100% of them, and that isn't added. The few drawn atoms leave the zero of the shifts with a hole unsure by about 0.04 eV, or 8% of a shift of 0.5 eV. In five defects' cells, a cutoff of 600 eV or four k-points moved r²SCAN's shifts by at most 0.01 eV, or 2% of their mean size. Between gases, such shifts were within about 5% of those of PySCF with all electrons, though each metal had only two or three gases. No larger cell was tried, and no second code has repeated a film.", "lab_check": "Against hydroxyls' measured O 1s shifts in eight crystalline hydroxides and oxyhydroxides, r²SCAN's were 14% (0.16 eV) off on average, mostly too small, which passes our bar of 25%. LAK's and HSE06's were 12% off. In amorphous InGaZnO₄, ZnGa₂O₄ and ZnAl₂O₄, seven separations of O 1s from a metal's line, less the same in that metal's own oxide, were 92% (0.23 eV) off in r²SCAN, which misses that bar, though the sources themselves scatter by 0.1 to 0.3 eV. The shifts of metal–metal bonds in GaSe and InSe had the right sign and were 33% too small, but are too few for a test. No shift at a vacancy or a hydride was checked.", "series": "XPS shifts: added H atoms in amorphous InGaZnO₄", "cell": {"name": "cell 3, site 113", "atoms_with_no_defect": "In24 Ga24 Zn24 O96", "side_Å": 12.92, "film's_density_g/cm³": 5.84}, "charge": "−1", "hydrogen_is": "a hydroxyl", "atoms_within_4_Å_of_the_defect_or_described_below,_by_their_numbers_in_this_cell,_xyz_in_Å": "H 168: 0.00 0.00 0.00; O 129: -0.93 -0.28 -0.05; O 85: 1.75 1.33 -0.16; O 112: 0.10 0.30 -2.38; Ga 38: -1.69 0.66 -1.76; Ga 46: -2.10 0.58 1.29; O 113: -0.76 0.20 2.58; O 155: 1.80 -1.26 1.61; Ga 40: 0.18 -1.39 2.40; Ga 36: 1.60 1.36 -2.02; In 3: 2.54 -1.58 -0.40; O 107: -2.52 1.66 -0.34; Zn 58: -1.96 -2.35 0.36; In 8: 0.52 -1.84 -2.57; O 86: -1.17 -2.81 -1.33; Zn 65: 1.08 3.16 0.32; O 92: -0.87 -2.75 1.88; O 114: -3.28 -0.85 1.07; O 96: -3.13 -0.59 -2.13; O 99: 1.10 3.20 -2.02; O 147: -2.46 2.15 2.25; O 97: -0.75 3.86 0.71", "about_this_form": ["A wider search in r²SCAN has since found a lower form at this site and charge.", "Its H is bonded as at charge +1, and metals nearby trap the two further electrons. Except in Ga-rich films with no In, such forms nearly always lie over their site's form at +1 in HSE06, even with the Fermi level at the conduction edge.", "The film doesn't go back once this defect is undone, so its changes include a lasting rearrangement."], "atoms": [{"line": "O 1s of atom 129", "is": "a hydroxyl's O", "neighbours_(and_how_many_O_each_metal_has)": "Ga at 1.97 Å (5 O), Ga at 2.09 Å (5 O), Zn at 2.35 Å (5 O); H at 0.971 Å", "from_the_defect_Å": 0.97, "in_the_perfect_film": "Ga at 1.89 Å (4 O), In at 2.00 Å (5 O), In at 2.10 Å (6 O)", "moved_from_there_Å": 3.39, "initial-state_shift_in_r²SCAN_eV": 0.46, "of_which_the_change_from_the_perfect_film_eV": 0.8, "shift_with_the_hole_eV": {"r²SCAN": 1.19, "LAK": 1.3, "HSE06": 1.18}}, {"line": "In 3d of atom 3", "is": "a metal with a share of the trapped electrons", "neighbours": "O at 2.17, 2.28 and 2.34 Å; nearest metal In at 2.97 Å", "from_the_defect_Å": 3.02, "in_the_perfect_film": "O at 2.00, 2.08, 2.12, 2.20 and 2.38 Å; nearest metal Zn at 2.99 Å", "moved_from_there_Å": 0.72, "s_electrons_gained_in_r²SCAN": 0.21, "initial-state_shift_in_r²SCAN_eV": 0.52, "of_which_the_change_from_the_perfect_film_eV": 0.29, "shift_with_the_hole_eV": {"r²SCAN": -0.06, "LAK": 0.0, "HSE06": -0.09}}, {"line": "In 3d of atom 8", "is": "a metal with a share of the trapped electrons", "neighbours": "O at 2.17, 2.19, 2.26, 2.30 and 2.31 Å; nearest metal In at 2.97 Å", "from_the_defect_Å": 3.21, "in_the_perfect_film": "O at 2.10, 2.17, 2.17, 2.18, 2.21 and 2.24 Å; nearest metal Ga at 3.02 Å", "moved_from_there_Å": 0.28, "s_electrons_gained_in_r²SCAN": 0.06, "initial-state_shift_in_r²SCAN_eV": 0.31, "of_which_the_change_from_the_perfect_film_eV": 0.46, "shift_with_the_hole_eV": {"r²SCAN": -0.15, "LAK": -0.16, "HSE06": -0.18}}], "other_atoms_within_4_Å": {"columns": "the atom (and its neighbours), its distance from the defect in Å, its initial-state shift in r²SCAN, and the change in that from the perfect film, in eV", "rows": ["O 85 (InGaZn) 2.20 0.19 0.22", "O 112 (InGa2) 2.40 -0.04 -0.21", "Ga 38 (5 O, was 4 O) 2.53 0.27 -0.11", "Ga 46 (5 O, was 4 O) 2.53 0.00 -0.47", "O 113 (InGa2) 2.70 -0.09 -0.51", "O 155 (In2Ga) 2.72 -0.16 -0.14", "Ga 40 (4 O) 2.78 -0.44 -0.26", "Ga 36 (4 O) 2.92 0.06 0.05", "O 107 (Ga3) 3.04 0.03 -0.87", "Zn 58 (5 O, was 4 O) 3.09 -0.27 -0.17", "O 86 (In2Zn2) 3.32 -0.03 -0.33", "Zn 65 (5 O) 3.35 0.22 0.25", "O 92 (InGaZn) 3.45 -0.37 -0.16", "O 114 (InGaZn2) 3.55 0.24 -0.24", "O 96 (GaZn3) 3.83 0.56 -0.44", "O 99 (InGaZn2, was InZn2) 3.94 0.07 0.58", "O 147 (InGa2) 3.97 -0.01 -0.30", "O 97 (InGaZn2) 3.99 0.59 0.05"]}, "initial-state_shifts_in_r²SCAN_of_the_cell's_95_O_other_than_a_hydroxyl's": {"mean_change_from_the_perfect_film_of_the_12_within_4_Å_eV": -0.2, "greatest_eV": {"here": 0.8, "at_the_same_sites_in_the_perfect_film": 1.0}, "number_over_+0.8_eV": {"here": 0, "at_the_same_sites_in_the_perfect_film": 2}}, "rough_addition_to_the_shifts_beside_the_defect_if_it_were_alone,_with_no_background_or_free_carriers,_as_a_point_charge_in_the_film's_calculated_static_permittivity_eV": -0.2, "mean_seconds_for_one_hole_on_16_vCPUs,_with_the_last_two_starting_from_r²SCAN's_orbitals": {"the start in PBEsol": 236, "r²SCAN": 383, "LAK": 472, "HSE06": 2821}, "run_times": ["r²SCAN ground state, with core levels and field gradients, in VASP, 2 runs (168 to 169 atoms): 440 to 498 s each on 16 vCPUs (AMD EPYC, Intel Xeon).", "single points with a core hole in r²SCAN, then LAK, then HSE06, in VASP, 3 runs (169 atoms): 2,973 to 5,174 s each on 16 vCPUs (AMD EPYC, Intel Xeon).", "LAK ground state, with core levels and field gradients, in VASP (169 atoms): 766 s on 16 vCPUs (Intel Xeon).", "HSE06 ground state, with core levels and field gradients, in VASP (169 atoms): 2,959 s on 16 vCPUs (AMD EPYC)."]}